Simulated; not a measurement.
{"formula": "K3Sc2NpS6", "space_group": "C2/m", "property": "Bader charges", "method": {"name": "r²SCAN, with Bader's analysis of the density", "program": "our DFT code", "known_error": "In our tests on over 100 crystals, our DFT code's and VASP's mean charges of an element differed by 0.01 e in the median, and by about 0.3 e at most, in perchlorates, where our DFT code's match a calculation with all the electrons."}, "notes": ["A Bader charge is not an oxidation state: in a salt it's usually smaller, and in an alloy it also counts how the atoms share the space.", "Our own script averages the atoms' charges, and gives any maximum of the density on a bond between two like atoms of a non-metal or metalloid to those atoms.", "The values leave out spin–orbit coupling.", "The remaining notes are on the crystal's structure and ground state.", "A partly filled 5f shell has several states in r²SCAN, and a calculation can end in one that is up to 0.1 eV per atom above the lowest, with another gap and another ranking of the magnetic orders.", "The ground state's moments on neptunium are the spins alone, without the orbital moments that spin–orbit coupling brings. The real moments on neptunium, and their order, may be quite different, or they may vanish.", "r²SCAN puts the filled 5f levels of neptunium too high and the empty ones too low, so the real gap may be much wider than r²SCAN's.", "r²SCAN can choose the wrong magnetic order, or give one to a crystal that really has none."], "values": {"mean_charges_e": {"K": 0.8, "Sc": 1.89, "Np": 1.9, "S": -1.35}, "mean_basin_volumes_Å3": {"K": 20.8, "Sc": 10.5, "Np": 20.7, "S": 31.7}}, "structure": {"cell": {"a": 6.838, "b": 11.819, "c": 7.636, "beta": 107.28}, "sites": [["K", "2a", 0, 0, 0], ["K", "4g", 0, 0.3358, 0], ["Sc", "4h", 0, 0.1662, 0.5], ["Np", "2d", 0, 0.5, 0.5], ["S", "4i", 0.214, 0, 0.6966], ["S", "8j", 0.2426, 0.3244, 0.6972]], "relaxed_in": "r²SCAN", "starting_structure": "a calculated one from the Alexandria database"}, "ground_state": {"method": "r²SCAN", "program": "our DFT code", "energy_above_hull_meV_per_atom": 15, "magnetic_order": "antiferromagnetic"}, "run_times": {"this_property": ["Our DFT code, r²SCAN single point with Bader charges (24 atoms, 90 k-points, spin-polarised): 1.9 min on 16 vCPUs (Intel Xeon)."]}}